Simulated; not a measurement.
{"formula": "MgV2Pd8", "space_group": "C2/m", "property": "electric field gradients and quadrupole couplings", "method": {"name": "r²SCAN", "program": "our DFT code", "known_error": "In our tests on 74 crystals, none a known magnet or with a U, 83 quadrupole couplings lay typically 10% from the measured ones, but small ones can be far off, and in four salts with nearly degenerate d orbitals Fe's Mössbauer splittings were mostly 1.6 to 3 times too large."}, "notes": ["The gradients are for atoms at rest. Vzz is the tensor's principal value of largest size. A coupling is the size of eQVzz/h, for the isotope's tabulated quadrupole moment Q (Stone, IAEA, INDC(NDS)-0833, 2021). A site's number counts its element's sites in the structure's order.", "The gradients are those of the magnetic state, whose order, uneven filling of the orbitals or slight distortion can give a site a gradient or an asymmetry that the structure's symmetry forbids. Where it makes a site's atoms differ, the largest is given. An NQR line leaves out the hyperfine field of that order, which would split it.", "The remaining notes are on the crystal's structure and ground state.", "A non-collinear magnetic order, of which none was calculated, may be lower.", "r²SCAN can give a metal moments that are too large, or that the real one lacks, and can choose the wrong order."], "caution": "Some of these results are doubtful; see the notes after them.", "values": {"sites": {"Mg": {"Vzz_1e21_V_per_m2": -0.51, "asymmetry": 0.43, "isotope": "25Mg", "quadrupole_coupling_size_MHz": 2.47, "highest_NQR_line_MHz": 0.716}, "V": {"Vzz_1e21_V_per_m2": 1.48, "asymmetry": 0.31, "Vzz_axis": "towards a neighbouring V", "isotope": "51V", "quadrupole_coupling_size_MHz": 1.86, "highest_NQR_line_MHz": 0.395}, "Pd1": {"Vzz_1e21_V_per_m2": 4.09, "asymmetry": 0.25, "isotope": "105Pd", "quadrupole_coupling_size_MHz": 65.2, "highest_NQR_line_MHz": 19.3}, "Pd2": {"Vzz_1e21_V_per_m2": 3.84, "asymmetry": 0.09, "isotope": "105Pd", "quadrupole_coupling_size_MHz": 61.2, "highest_NQR_line_MHz": 18.3}, "Pd3": {"Vzz_1e21_V_per_m2": -6.21, "asymmetry": 0.89, "isotope": "105Pd", "quadrupole_coupling_size_MHz": 99.1, "highest_NQR_line_MHz": 26.7}, "Pd4": {"Vzz_1e21_V_per_m2": 4.1, "asymmetry": 0.28, "isotope": "105Pd", "quadrupole_coupling_size_MHz": 65.5, "highest_NQR_line_MHz": 19.3}}}, "structure": {"cell": {"a": 13.942, "b": 3.939, "c": 6.181, "beta": 105.68}, "sites": [["Mg", "2a", 0, 0, 0], ["V", "4i", 0.2744, 0, 0.3512], ["Pd", "4i", 0.0991, 0, 0.4626], ["Pd", "4i", 0.1815, 0, 0.9182], ["Pd", "4i", 0.356, 0, 0.801], ["Pd", "4i", 0.4542, 0, 0.2744]], "relaxed_in": "r²SCAN", "starting_structure": "a calculated one from the Alexandria database"}, "ground_state": {"method": "r²SCAN", "program": "our DFT code", "energy_above_hull_meV_per_atom": 40, "magnetic_order": "antiferromagnetic"}, "notes_on_the_results": {"notes": ["By Löwdin's projections, V's d orbitals hold 3.70 electrons, and dxy + dx²−y² − (dxz + dyz)/2 − dz² is +0.07, with z along the axis of Vzz. These counts move charge from anions to cations, so they compare only between sites with like neighbours, and to about 0.03 electron. A positive imbalance makes Vzz more positive, but uneven p orbitals, which aren't counted, often outweigh it.", "The gradient at Pd1, Pd2, Pd3 and Pd4 is what is left of large parts that cancel. In our repeats of gradients over 0.3 × 10²¹ V/m² that passed our other checks, our DFT code's and VASP's sizes differed by over a quarter at 3 of 36 sites of Pd and 12 of 55 of Pt.", "At Mg, Pd1, Pd2, Pd3 and Pd4, a coarser mesh of k-points may change the gradient by up to a quarter, or by 0.04 × 10²¹ V/m² where it is small.", "Where the asymmetry is near 1, Vzz's sign and axis say little."]}, "run_times": {"this_property": ["Our DFT code, r²SCAN single point with electric field gradients (22 atoms, 648 k-points, spin-polarised): 7.7 min on 32 vCPUs (Intel Xeon).", "Our DFT code, r²SCAN single point with electric field gradients (22 atoms, 336 k-points, spin-polarised): 3.5 min on 16 vCPUs (AMD EPYC).", "Our DFT code, r²SCAN single point (22 atoms, 320 k-points, spin-polarised): 7.2 min on 16 vCPUs (Intel Xeon).", "Together these used 6.9 vCPU-hours."]}}